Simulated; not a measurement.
{"formula": "PrSmNBr3", "space_group": "C2/m", "property": "orbital make-up of the electronic states", "method": {"name": "r²SCAN+rVV10, with Löwdin's projections of the states", "program": "our DFT code", "known_error": "In our tests on 61 crystals, our DFT code and VASP agreed within 0.05 eV on a centre and 1 point on a share nine times in ten, but another choice of orbitals often changes a share by 10 to 60% of itself, and typically moves a centre by 0.1 eV, or by 0.3 for an early metal's d and 0.7 for a metal's p."}, "notes": ["Our DFT code projects the states on free atoms' orbitals, made orthogonal by Löwdin's method, and our own script averages over energy, so counts and shares are approximate.", "A shell's centre is the mean energy of the middle 80% of its filled states, over all its element's atoms, and its marks are the means around their 10% and 90% points. Its count includes its share of the bonds, so a formally empty shell has one too.", "What a shell has below the lowest energy that is counted, as in the 2s bands of N, O and F, is left out, so its count can be short.", "Energies are from the valence-band top, and states are counted down to −12 eV. A shell may have gaps between its marks, so its centre is a mean and needn't be a level. Weight in a distant band can pull a mark far out, and the centre too.", "The shares of the highest filled and the lowest empty state are means over any states that are degenerate with them. Those within 0.3 eV can differ, since a flatter band nearby can outweigh that state.", "The rest of the states lies in shells that aren't named, such as most elements' outer s, or in no orbital, as between the atoms. Most metals' empty p shells aren't projected on, so their neighbours' counts and shares take in part of that weight.", "The d shells of Pr and Sm are wide enough to take in part of the neighbours' states, so their weight in the filled states can be too high.", "These states are calculated without spin–orbit coupling, which would split Br 4p.", "The remaining notes are on the crystal's structure and ground state.", "Pr and Sm are calculated as trivalent, with their 4f electrons held in the core, so those moments and levels are left out. Their PAW files are pslibrary's, regenerated with an added f projector that was set by agreement with VASP.", "Sm's empty 4f level may really lie below the conduction band, and narrow the gap.", "The gap of a halide in r²SCAN+rVV10 is typically 25 to 35% too narrow, by our tests."], "caution": "The crystal's structure or ground state is in some doubt; see the notes after the results.", "structure": {"cell": {"a": 16.753, "b": 4.029, "c": 11.154, "beta": 119.45}, "sites": [["Pr", "4i", 0.135, 0, 0.2884], ["Sm", "4i", 0.4156, 0, 0.0462], ["N", "4i", 0.4279, 0, 0.8493], ["Br", "4i", 0.0543, 0, 0.7422], ["Br", "4i", 0.2275, 0, 0.1146], ["Br", "4i", 0.342, 0, 0.4837]], "relaxed_in": "r²SCAN+rVV10", "starting_structure": "a calculated one from the Open Quantum Materials Database"}, "values": {"filled_shells": {"Pr 5d": {"electrons_per_atom": 1.6, "centre_eV": -2.3, "lower_mark_eV": -6.4, "upper_mark_eV": -0.7}, "Sm 5d": {"electrons_per_atom": 1.7, "centre_eV": -2.33, "lower_mark_eV": -7.2, "upper_mark_eV": -0.7}, "N 2p": {"electrons_per_atom": 4.0, "centre_eV": -0.97, "lower_mark_eV": -2.2, "upper_mark_eV": -0.4}, "Br 4p": {"electrons_per_atom": 5.3, "centre_eV": -2.66, "lower_mark_eV": -3.9, "upper_mark_eV": -1.5}}, "shares_within_0.3_eV_of_the_valence_band_top_percent": {"N 2p": 76, "Br 4p": 8, "Sm 5d": 6, "Pr 5d": 6, "the rest": 4}, "shares_within_0.3_eV_of_the_conduction_band_bottom_percent": {"Sm 5d": 51, "Pr 5d": 18, "Br 4p": 16, "N 2p": 2, "the rest": 13}, "shares_of_the_highest_filled_state_percent": {"N 2p": 79, "Br 4p": 7, "Sm 5d": 6, "Pr 5d": 3, "the rest": 4}, "shares_of_the_lowest_empty_state_percent": {"Sm 5d": 51, "Pr 5d": 19, "Br 4p": 16, "N 2p": 1, "the rest": 14}}, "ground_state": {"method": "r²SCAN+rVV10", "program": "our DFT code", "energy_above_hull_meV_per_atom": 10, "magnetic_order_without_4f_moments": "none"}, "notes_on_the_results": {"notes": ["The remaining notes are on the crystal's structure and ground state.", "The crystal's strongest bonds, judged by their lengths, formed layers before its relaxation, and now form a three-dimensional network."]}, "run_times": {"this_property": ["Our DFT code, r²SCAN+rVV10 single point with density of states (12 atoms, 7×7×7 k-mesh, 15×15×15 k-mesh for the density of states): 3.1 min on 16 vCPUs (Intel Xeon)."]}}